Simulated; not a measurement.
{"formula": "Ni8Rh", "space_group": "I4/mmm", "property": "relaxed structure and formation energy", "method": {"name": "r²SCAN", "program": "dft", "known_error": "On magnetic metals in our tests, it missed measured formation enthalpies by 0.08 eV per atom and volumes by 2% on average. Its competing phases and elements may have used any of our builds. Put on one zero, their energies agreed within 0.13 meV per atom in nine of ten, but about one magnetic run in fifty ended in another state."}, "notes": ["A learned potential took the relaxation's first steps, and DFT finished it. No distortion of lower symmetry was looked for, except any that an order of spins or orbitals brings, so the crystal may be unstable against one.", "The hull is built from a list of measured and predicted phases of these elements, in the same method. Most of those were relaxed by a learned potential and then loosely by DFT, which in a few left the potential's cell as it was.", "In our tests the cohesive energies of 22 transition metals missed by 0.4 eV per atom on average, and a compound carries its elements' errors in proportion.", "The states at the Fermi level are averaged over about 0.1 eV.", "A label such as Ni1 counts that element's sites, in the structure's order.", "The formation energy is relative to ferromagnetic fcc Ni and fcc Rh.", "Our list of phases has no other structure of this formula, so none was compared.", "The calculation leaves out spin–orbit coupling, which is strong on Rh, and can change or remove the moments, and with them the order and any gap.", "r²SCAN can give a metal moments that are too large, or that the real one lacks, and can choose the wrong order."], "values": {"formation_energy_eV_per_atom": 0.004, "energy_above_hull_meV_per_atom": 6, "cohesive_energy_eV_per_atom": 4.74, "band_gap_eV": 0.0, "states_at_fermi_level_per_eV_per_atom": 1.07, "unenhanced_sommerfeld_coefficient_mJ_per_K2_per_mol_of_atoms": 2.52, "density_g_per_cm3": 9.63, "volume_Å3_per_atom": 10.97, "magnetic_order": "ferromagnetic", "kind_of_order_is_decided_in_this_method": true, "net_moment_μB_per_formula_unit": 7.21, "dimensions_of_bonding": 3, "is_polar": false, "nearest_neighbours_Å": {"Ni–Ni": 2.45, "Ni–Rh": 2.51}, "neighbours": {"Ni1": "10 Ni at 2.45 to 2.53 Å and 2 Rh at 2.51 Å [cuboctahedron]", "Ni2": "11 Ni at 2.46 to 2.50 Å and 1 Rh at 2.51 Å [cuboctahedron]", "Rh": "12 Ni at 2.51 Å [cuboctahedron]"}, "shortest_distances_of_other_pairs_Å": {"Rh–Rh": 3.53}, "lowest_mixture_of_other_formulas": [{"formula": "Ni4Rh", "space_group": "I4/m", "share_of_atoms": 0.556, "formation_energy_eV_per_atom": -0.002, "structure_is_from": "Alexandria"}, {"formula": "Ni", "share_of_atoms": 0.444}], "energy_above_that_mixture_meV_per_atom": 6}, "structure": {"cell": {"a": 7.483, "c": 3.526}, "sites": [["Ni", "8h", 0.3306, 0.3306, 0], ["Ni", "8i", 0.3358, 0, 0], ["Rh", "2a", 0, 0, 0]], "relaxed_in": "r²SCAN", "before_relaxation": {"source": "a calculated one from the Alexandria database", "space_group": "I4/mmm", "cell": {"a": 7.568, "c": 3.562}, "sites": [["Ni", "8h", 0.3306, 0.3306, 0], ["Ni", "8i", 0.3359, 0, 0], ["Rh", "2a", 0, 0, 0]]}}, "notes_on_the_results": {"notes": ["The relaxed crystal is itself among the listed phases, one from Alexandria."]}, "run_times": {"relaxation_and_ground_state": ["The learned potential PET-OMat, first guess at the structure, which DFT may not use (9 atoms): 18 s on 4 vCPUs (AMD EPYC).", "r²SCAN single point, 8 runs (9 atoms): from 10 s (81 k-points, spin-polarised) to 36 s (1,029 k-points, spin-polarised) on 4 vCPUs (AMD EPYC), summing to 2.8 min.", "r²SCAN single point, 8 runs (spin-polarised): from 13 s (18 atoms, 324 k-points, light settings) to 40 s (36 atoms, 160 k-points, light settings) on 16 vCPUs (AMD EPYC), summing to 2.6 min.", "r²SCAN relaxation, 3 runs (spin-polarised): from 13 s (9 atoms, 375 k-points, 5 steps) to 19 s (18 atoms, 192 k-points, 6 steps) on 16 vCPUs (AMD EPYC), summing to 50 s.", "r²SCAN single point with band energies (9 atoms, 1,029 k-points, bands at 229 k-points, spin-polarised): 21 s on 16 vCPUs (AMD EPYC).", "Together these used 72 vCPU-minutes."]}}